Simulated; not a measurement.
{"formula": "FeAl3", "space_group": "Cmcm", "property": "magnetic moments under pressure", "method": {"name": "r²SCAN, from cells of slightly less and more volume with the shape and atoms relaxed, at 0 K", "program": "dft", "known_error": "In our tests of r²SCAN on three strongly magnetic metals, the net moment's fall with pressure was within 12% of the measured one in two of them, but three times too small in YFe₂, and in 29 crystals whose d ln m/d ln V was 1 or more, another meta-GGA found no magnetic order in half, and typically differed by a factor of two in the rest."}, "notes": ["The remaining notes are on the crystal's structure and ground state.", "The crystal's structure is within 0.1 Å of space group P6_3/mmc.", "r²SCAN puts the magnetic metals Cr, Fe and Co too low in energy beside many of their compounds, so one that has been made can seem unstable, most of all where that element is among its competing phases.", "r²SCAN can give a metal moments that are too large, or that the real one lacks, and can choose the wrong order."], "caution": "The crystal's structure or ground state is in some doubt; see the notes after the results.", "values": {"log_moment_slope_with_log_volume": 6.77, "hydrostatic_bulk_modulus_GPa": 116}, "structure": {"cell": {"a": 4.135, "b": 7.071, "c": 7.699}, "sites": [["Fe", "4c", 0, 0.1645, 0.25], ["Al", "4c", 0, 0.4995, 0.25], ["Al", "8f", 0, 0.1669, 0.5771]], "relaxed_in": "r²SCAN", "starting_structure": "a calculated one from the Alexandria database"}, "ground_state": {"method": "r²SCAN", "program": "dft", "energy_above_hull_meV_per_atom": 28, "magnetic_order": "antiferromagnetic"}, "notes_on_the_results": {"notes": ["With 2% less and more volume (steps of 0.02 in ln V), and the shape and atoms relaxed, in the same magnetic order, the pressure changes by +2.44 and −2.21 GPa, which is a bulk modulus of 116 GPa. Each 1% of volume changes a by 0.38%, b by 0.28% and c by 0.34%.", "The integral of the spin density's size, which is 0.33 μB per atom, changes by −13.86% when squeezed and by +13.22% when stretched, so d ln m/d ln V is 6.77.", "The remaining notes are on the crystal's structure and ground state.", "The crystal's relaxation moved far from the starting structure.", "The crystal's relaxation began in space group Pnma with 16 atoms in the primitive cell, and ended within 0.03 Å of the higher symmetry of space group Cmcm.", "Another structure of this formula, one built by analogy with a form of FeGa₃, in space group P4_2/mnm, lies 9 meV per atom below the crystal."]}, "run_times": {"this_property": ["r²SCAN relaxation in a fixed cell, 8 runs (16 atoms, 400 k-points, spin-polarised): from 34 s (1 step) to 68 s (3 steps) on 16 vCPUs (AMD EPYC), summing to 6.8 min."]}}